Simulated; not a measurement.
{"formula": "CsMgAcF6", "space_group": "Imma", "property": "Bader charges", "method": {"name": "r²SCAN, with Bader's analysis of the density", "program": "our DFT code", "known_error": "In our tests on over 100 crystals, our DFT code's and VASP's mean charges of an element differed by 0.01 e in the median, and by about 0.3 e at most, in perchlorates, where our DFT code's match a calculation with all the electrons."}, "notes": ["A Bader charge is not an oxidation state: in a salt it's usually smaller, and in an alloy it also counts how the atoms share the space.", "Our own script averages the atoms' charges, and gives any maximum of the density on a bond between two like atoms of a non-metal or metalloid to those atoms.", "The values leave out spin–orbit coupling.", "The remaining notes are on the crystal's structure and ground state.", "The gap of a halide in r²SCAN is typically 25 to 35% too narrow, by our tests."], "values": {"mean_charges_e": {"Cs": 0.93, "Mg": 1.79, "Ac": 2.48, "F": -0.87}, "mean_basin_volumes_Å3": {"Cs": 35.8, "Mg": 4.5, "Ac": 21.9, "F": 16.3}}, "structure": {"cell": {"a": 7.559, "b": 8.336, "c": 10.303}, "sites": [["Cs", "4e", 0, 0.25, 0.5835], ["Mg", "4c", 0.25, 0.25, 0.25], ["Ac", "4a", 0, 0, 0], ["F", "4e", 0, 0.25, 0.1813], ["F", "4e", 0, 0.25, 0.8771], ["F", "16j", 0.2267, 0.079, 0.3825]], "relaxed_in": "r²SCAN", "starting_structure": "a calculated one from the Alexandria database"}, "ground_state": {"method": "r²SCAN", "program": "our DFT code", "energy_above_hull_meV_per_atom": 77, "magnetic_order": "none"}, "run_times": {"this_property": ["Our DFT code, r²SCAN single point with Bader charges (18 atoms, 5×5×5 k-mesh): 28 s on 4 vCPUs (Intel Xeon)."]}}